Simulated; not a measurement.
{"material": "VB on O-terminated diamond(001)", "family": "contacts to diamond", "design": {"semiconductor": "diamond", "face": "(001)", "contact": "VB", "termination": "O"}, "name": "VB on O-terminated diamond(001)", "semiconductor": "diamond", "semiconductor_face": "(001)", "contact": "VB", "contact_structure": "relaxed from COD 2107291", "contact_space_group": "Cmcm", "spin": "none, so any magnetic order is left out", "terminating_element": "O", "segregated_element": null, "method": "Periodic cells of alternating semiconductor and contact, each with two interfaces and its own orientation of the contact, which takes the strain. The learned potential PET-MAD chose each cell's endings and arrangement. Our DFT code then relaxed all but the semiconductor's middle in r²SCAN (PAW, 480 eV). A barrier joins r²SCAN's Fermi level to the bulk's HSE06 band edges through the electrostatic potential in that middle, with spin–orbit coupling in the valence edge. It and the interface energy are means of the cell's two interfaces. The interface energy is against the bulk semiconductor and the strained contact, whose strain energy is the learned potential's, at the chemical potentials given, which are in the middle of any range that is left free, and against the pure element for any added atoms. That with no reservoir has each cell at the potentials that favour it least, of those that the two crystals allow. A relaxation has settled once its forces are under 0.12 eV/Å and the next step promises under 0.03 eV, or once they are under 0.35 eV/Å and two steps have gained under 0.03 eV.", "check_against_measurements": {"summary": "This method failed its comparison with measurements on such contacts. Against published hole barriers of 38 contacts on bare or terminated diamond, it was 0.62 eV off (root mean square), and 0.31 eV too high on average. The difference between two contacts or terminations was 0.66 eV off, which ties with the 0.67 eV of predicting none. Compounds and interface energies are unchecked. That comparison came before terminated faces were made to keep their order, and a rerun of most of those cases was no better. The calculated gap is 5.30 eV, against a measured 5.47 (as quoted by Baumann and Nemanich, Journal of Applied Physics 83, 2072, 1998). So these values are this method's, and aren't known to be a real contact's.", "properties": {}}, "notes": ["with one cell, the barrier is that of the arrangement found, and another search could give a different one", "the interface energy includes the added atoms' binding, against their own gas or crystal, so it can be negative", "every interface is clean and at 0 K; the search lets the outer 3 to 4 Å of each crystal mix, which for a reactive metal can take up most or all of the contact, as that may be only 11 Å thick", "the search is short and can miss the lowest arrangement, and the barriers have no image lowering or band bending", "the k-mesh is shifted to leave out the zone's centre, so states at a band's very edge aren't sampled; a negative barrier means that the Fermi level lies in the band, and its size is rough", "VASP supplied the band edges' small steps from the k-mesh to the true extrema, and the spin–orbit shift", "each face has one terminating atom for each of its outer atoms, and the search favoured arrangements that keep that layer on it under the contact"], "electron_barrier_eV": 3.27, "hole_barrier_eV": 2.03, "hse06_band_gap_eV": 5.3, "interface_energy_J_per_m2": -2.43, "interface_energy_with_no_reservoir_J_per_m2": -1.27, "values_are": "means over the cells", "cells_without_a_result": 0, "barrier_standard_error_eV": 0.52, "barrier_standard_error_is": "from the 0.52 eV by which such a contact's cells usually scatter", "chemical_potentials_against_the_elements_eV": {"C": 0.0, "V": -0.92, "B": -0.92}, "cells": [{"contact_face": "(110)", "contact_strains_percent": [3.6, -3.4], "area_angstrom2": 38.0, "formula": "C132B24O12V30", "electron_barrier_eV": 3.27, "hole_barrier_eV": 2.03, "interface_energy_J_per_m2": -2.43, "k_mesh": [6, 4, 1], "largest_force_eV_per_angstrom": 0.238, "relaxation_settled": true, "thickest_mixed_layer_angstrom": 0.0, "contact_atoms": 54, "contact_atoms_over_3.6_angstrom_from_the_semiconductors": 42, "structure_from_the_learned_potential": {"lattice_angstrom": [[5.035, 0.0, 0.0], [0.0, 7.553, 0.0], [-0.08, 1.239, 35.405]], "species": ["V", "V", "V", "B", "B", "B", "B", "B", "B", "V", "V", "V", "V", "V", "V", "O", "O", "O", "O", "O", "O", "C", "C", "C", "C", "C", "C", "C", "C", "C", "C", "C", "C", "C", "C", "C", "C", "C", "C", "C", "C", "C", "C", "C", "C", "C", "C", "C", "C", "C", "C", "C", "C", "C", "C", "C", "C", "C", "C", "C", "C", "C", "C", "C", "C", "C", "C", "C", "C", "C", "C", "C", "C", "C", "C", "C", "C", "C", "C", "C", "C", "C", "C", "C", "C", "C", "C", "C", "C", "C", "C", "C", "C", "C", "C", "C", "C", "C", "C", "C", "C", "C", "C", "C", "C", "C", "C", "C", "C", "C", "C", "C", "C", "C", "C", "C", "C", "C", "C", "C", "C", "C", "C", "C", "C", "C", "C", "C", "C", "C", "C", "C", "C", "C", "C", "C", "C", "C", "C", "C", "C", "C", "C", "C", "C", "C", "C", "C", "C", "C", "C", "C", "C", "O", "O", "O", "O", "O", "O", "V", "V", "V", "V", "V", "V", "B", "B", "B", "B", "B", "B", "V", "V", "V", "V", "V", "V", "B", "B", "B", "B", "B", "B", "V", "V", "V", "V", "V", "V", "B", "B", "B", "B", "B", "B", "V", "V", "V"], "cartesian_positions_angstrom": [[0.047, 4.369, -13.998], [1.715, 1.857, -13.969], [3.392, 6.898, -13.984], [0.04, 0.567, -13.194], [1.733, 5.597, -13.155], [3.393, 3.071, -13.138], [0.114, 6.287, -12.876], [1.823, 3.781, -12.831], [3.454, 1.256, -12.817], [0.085, 2.461, -11.976], [1.703, 7.49, -11.924], [3.504, 5.044, -11.879], [0.837, 4.884, -11.334], [4.276, 7.521, -11.28], [2.545, 2.502, -11.143], [4.12, 3.711, -10.355], [1.018, 1.371, -10.326], [1.073, 6.392, -10.194], [3.603, 6.221, -10.069], [3.51, 1.214, -9.96], [1.643, 3.833, -9.907], [4.311, 3.768, -8.897], [0.774, 1.28, -8.884], [0.783, 6.308, -8.841], [4.168, 6.272, -8.803], [4.166, 1.252, -8.77], [0.903, 3.777, -8.757], [1.165, 0.011, -8.056], [3.867, 5.02, -8.034], [1.181, 2.51, -8.011], [3.871, 2.533, -8.026], [1.184, 5.044, -7.992], [3.857, 7.539, -7.972], [2.527, 5.034, -7.208], [2.516, 7.561, -7.206], [2.522, 2.522, -7.21], [5.038, 5.033, -7.035], [5.046, -0.0, -7.037], [0.006, 2.517, -7.036], [2.524, 6.292, -6.285], [2.521, 3.782, -6.28], [2.514, 1.268, -6.281], [0.012, 6.294, -6.181], [0.007, 3.774, -6.18], [5.037, 1.258, -6.179], [3.772, 6.301, -5.346], [3.768, 3.773, -5.345], [1.283, 6.287, -5.338], [1.272, 1.26, -5.337], [1.274, 3.769, -5.338], [3.762, 1.259, -5.343], [3.766, 5.037, -4.453], [1.27, 2.514, -4.441], [3.767, 2.517, -4.445], [1.269, 5.028, -4.445], [3.762, 0.0, -4.448], [1.272, 0.0, -4.449], [2.518, 0.0, -3.561], [2.518, 2.518, -3.561], [2.518, 5.036, -3.561], [0.0, 0.0, -3.561], [0.0, 2.518, -3.561], [0.0, 5.036, -3.561], [2.518, 1.259, -2.67], [2.518, 3.777, -2.67], [2.518, 6.294, -2.67], [0.0, 1.259, -2.67], [0.0, 3.777, -2.67], [5.036, 6.294, -2.67], [3.777, 6.294, -1.78], [3.777, 1.259, -1.78], [3.777, 3.777, -1.78], [1.259, 6.294, -1.78], [1.259, 1.259, -1.78], [1.259, 3.777, -1.78], [3.777, 7.553, -0.89], [3.777, 2.518, -0.89], [3.777, 5.036, -0.89], [1.259, 7.553, -0.89], [1.259, 2.518, -0.89], [1.259, 5.036, -0.89], [0.0, 5.036, 0.0], [0.0, 0.0, 0.0], [0.0, 2.518, 0.0], [2.518, 5.036, 0.0], [2.518, 0.0, 0.0], [2.518, 2.518, 0.0], [0.0, 6.294, 0.89], [0.0, 1.259, 0.89], [0.0, 3.777, 0.89], [2.518, 6.294, 0.89], [2.518, 1.259, 0.89], [2.518, 3.777, 0.89], [1.259, 3.777, 1.78], [1.259, 6.294, 1.78], [1.259, 1.259, 1.78], [3.777, 3.777, 1.78], [3.777, 6.294, 1.78], [3.777, 1.259, 1.78], [1.259, 5.036, 2.67], [1.259, 7.553, 2.67], [1.259, 2.518, 2.67], [3.777, 5.036, 2.67], [3.777, 7.553, 2.67], [3.777, 2.518, 2.67], [2.518, 2.518, 3.561], [2.518, 5.036, 3.561], [2.518, 0.0, 3.561], [5.036, 2.518, 3.561], [5.036, 5.036, 3.561], [5.036, 0.0, 3.561], [-0.003, 6.293, 4.445], [-0.004, 1.257, 4.453], [2.518, 1.26, 4.443], [2.513, 3.773, 4.44], [5.036, 3.776, 4.448], [2.511, 6.296, 4.442], [1.264, 3.782, 5.336], [1.265, 1.251, 5.331], [1.251, 6.292, 5.334], [3.772, 6.3, 5.331], [3.764, 1.258, 5.336], [3.767, 3.784, 5.327], [1.263, 2.513, 6.21], [1.262, 7.551, 6.221], [3.772, 5.043, 6.22], [3.764, 2.521, 6.213], [3.772, -0.003, 6.221], [1.259, 5.039, 6.229], [5.029, 2.521, 7.079], [5.022, 5.026, 7.094], [-0.005, 0.021, 7.091], [2.522, 7.532, 7.129], [2.514, 2.521, 7.126], [2.521, 5.058, 7.125], [-0.001, 6.303, 7.927], [5.029, 1.326, 7.99], [5.025, 3.718, 7.983], [2.521, 1.196, 8.01], [2.515, 3.843, 8.004], [2.523, 6.3, 8.092], [1.258, 1.256, 8.863], [1.249, 3.782, 8.875], [1.177, 6.291, 8.91], [3.76, 3.77, 8.916], [3.87, 6.301, 8.91], [3.776, 1.271, 8.936], [1.587, 2.52, 9.655], [4.196, 5.023, 9.682], [0.858, 0.004, 9.716], [4.236, 0.037, 9.728], [0.827, 5.02, 9.735], [3.278, 2.52, 9.81], [0.909, 2.461, 10.84], [3.763, 4.97, 10.966], [1.341, 7.468, 11.01], [3.872, 0.079, 11.041], [1.174, 4.956, 11.114], [3.44, 2.536, 11.269], [4.983, 3.735, 12.095], [1.729, 1.346, 12.214], [3.442, 6.303, 12.261], [0.878, 6.3, 12.752], [4.111, 1.216, 12.824], [2.489, 3.783, 12.95], [0.755, 2.456, 13.748], [2.457, 7.506, 13.778], [4.159, 4.978, 13.779], [0.846, 0.642, 14.064], [4.211, 3.163, 14.089], [2.53, 5.674, 14.11], [0.87, 4.377, 14.896], [2.528, 1.872, 14.911], [4.219, 6.898, 14.919], [1.629, 6.89, 15.738], [3.314, 4.368, 15.751], [-0.048, 1.852, 15.732], [-0.05, 5.594, 16.573], [1.623, 3.077, 16.573], [3.303, 0.562, 16.571], [0.033, 3.782, 16.924], [1.707, 1.265, 16.924], [3.388, 6.301, 16.926], [3.379, 2.489, 17.755], [0.023, 7.524, 17.754], [1.703, 5.005, 17.756], [2.475, 7.509, 18.578], [4.154, 4.99, 18.58], [0.796, 2.473, 18.58], [0.791, 6.214, 19.406], [2.466, 3.697, 19.412], [4.144, 1.18, 19.408], [0.873, 4.399, 19.762], [2.55, 1.886, 19.763], [4.227, 6.92, 19.76], [4.216, 3.112, 20.602], [0.869, 0.59, 20.587], [2.547, 5.624, 20.6]]}, "structure_relaxed_in_r2scan": {"lattice_angstrom": [[5.035, 0.0, 0.0], [0.0, 7.553, 0.0], [-0.027, 1.21, 35.443]], "species": ["V", "V", "V", "B", "B", "B", "B", "B", "B", "V", "V", "V", "V", "V", "V", "O", "O", "O", "O", "O", "O", "C", "C", "C", "C", "C", "C", "C", "C", "C", "C", "C", "C", "C", "C", "C", "C", "C", "C", "C", "C", "C", "C", "C", "C", "C", "C", "C", "C", "C", "C", "C", "C", "C", "C", "C", "C", "C", "C", "C", "C", "C", "C", "C", "C", "C", "C", "C", "C", "C", "C", "C", "C", "C", "C", "C", "C", "C", "C", "C", "C", "C", "C", "C", "C", "C", "C", "C", "C", "C", "C", "C", "C", "C", "C", "C", "C", "C", "C", "C", "C", "C", "C", "C", "C", "C", "C", "C", "C", "C", "C", "C", "C", "C", "C", "C", "C", "C", "C", "C", "C", "C", "C", "C", "C", "C", "C", "C", "C", "C", "C", "C", "C", "C", "C", "C", "C", "C", "C", "C", "C", "C", "C", "C", "C", "C", "C", "C", "C", "C", "C", "C", "C", "O", "O", "O", "O", "O", "O", "V", "V", "V", "V", "V", "V", "B", "B", "B", "B", "B", "B", "V", "V", "V", "V", "V", "V", "B", "B", "B", "B", "B", "B", "V", "V", "V", "V", "V", "V", "B", "B", "B", "B", "B", "B", "V", "V", "V"], "cartesian_positions_angstrom": [[-0.064, 4.38, -14.013], [1.594, 1.878, -13.997], [3.267, 6.916, -14.027], [-0.076, 0.57, -13.213], [1.616, 5.601, -13.182], [3.294, 3.095, -13.157], [-0.015, 6.305, -12.883], [1.718, 3.802, -12.843], [3.334, 1.289, -12.876], [0.004, 2.437, -12.038], [1.622, 7.464, -11.93], [3.385, 5.106, -11.87], [0.753, 4.904, -11.335], [4.008, 7.535, -11.348], [2.501, 2.516, -11.147], [4.106, 3.711, -10.369], [0.985, 1.371, -10.357], [1.143, 6.363, -10.169], [3.623, 6.207, -10.051], [3.448, 1.218, -9.944], [1.617, 3.838, -9.929], [4.296, 3.762, -8.91], [0.758, 1.281, -8.923], [0.8, 6.312, -8.848], [4.17, 6.276, -8.808], [4.151, 1.253, -8.786], [0.894, 3.783, -8.774], [1.171, 0.016, -8.064], [3.86, 5.017, -8.036], [1.177, 2.509, -8.021], [3.863, 2.525, -8.027], [1.179, 5.048, -7.994], [3.85, 7.547, -7.98], [2.518, 5.024, -7.208], [2.512, 7.558, -7.207], [2.519, 2.523, -7.212], [5.033, 5.032, -7.035], [5.039, 0.006, -7.04], [0.001, 2.52, -7.039], [2.514, 6.29, -6.288], [2.511, 3.776, -6.276], [2.519, 1.264, -6.286], [0.0, 6.295, -6.185], [0.002, 3.777, -6.179], [5.037, 1.261, -6.184], [3.761, 6.302, -5.345], [3.764, 3.775, -5.34], [1.27, 6.293, -5.343], [1.274, 1.261, -5.343], [1.268, 3.776, -5.333], [3.765, 1.258, -5.343], [3.764, 5.039, -4.454], [1.272, 2.516, -4.449], [3.764, 2.516, -4.451], [1.272, 5.038, -4.45], [3.764, 0.002, -4.45], [1.272, 0.001, -4.452], [2.518, 0.0, -3.561], [2.518, 2.518, -3.561], [2.518, 5.036, -3.561], [0.0, 0.0, -3.561], [0.0, 2.518, -3.561], [0.0, 5.036, -3.561], [2.518, 1.259, -2.67], [2.518, 3.777, -2.67], [2.518, 6.294, -2.67], [0.0, 1.259, -2.67], [0.0, 3.777, -2.67], [5.036, 6.294, -2.67], [3.777, 6.294, -1.78], [3.777, 1.259, -1.78], [3.777, 3.777, -1.78], [1.259, 6.294, -1.78], [1.259, 1.259, -1.78], [1.259, 3.777, -1.78], [3.777, 7.553, -0.89], [3.777, 2.518, -0.89], [3.777, 5.036, -0.89], [1.259, 7.553, -0.89], [1.259, 2.518, -0.89], [1.259, 5.036, -0.89], [0.0, 5.036, 0.0], [0.0, 0.0, 0.0], [0.0, 2.518, 0.0], [2.518, 5.036, 0.0], [2.518, 0.0, 0.0], [2.518, 2.518, 0.0], [0.0, 6.294, 0.89], [0.0, 1.259, 0.89], [0.0, 3.777, 0.89], [2.518, 6.294, 0.89], [2.518, 1.259, 0.89], [2.518, 3.777, 0.89], [1.259, 3.777, 1.78], [1.259, 6.294, 1.78], [1.259, 1.259, 1.78], [3.777, 3.777, 1.78], [3.777, 6.294, 1.78], [3.777, 1.259, 1.78], [1.259, 5.036, 2.67], [1.259, 7.553, 2.67], [1.259, 2.518, 2.67], [3.777, 5.036, 2.67], [3.777, 7.553, 2.67], [3.777, 2.518, 2.67], [2.518, 2.518, 3.561], [2.518, 5.036, 3.561], [2.518, 0.0, 3.561], [5.036, 2.518, 3.561], [5.036, 5.036, 3.561], [5.036, 0.0, 3.561], [-0.003, 6.294, 4.45], [-0.003, 1.258, 4.454], [2.518, 1.258, 4.448], [2.519, 3.777, 4.447], [5.034, 3.777, 4.454], [2.517, 6.294, 4.452], [1.267, 3.776, 5.339], [1.266, 1.26, 5.338], [1.256, 6.294, 5.342], [3.776, 6.293, 5.34], [3.768, 1.256, 5.344], [3.769, 3.779, 5.341], [1.266, 2.518, 6.229], [1.264, 7.556, 6.231], [3.772, 5.038, 6.233], [3.771, 2.519, 6.228], [3.775, -0.007, 6.233], [1.262, 5.034, 6.233], [5.034, 2.517, 7.097], [5.03, 5.021, 7.107], [-0.0, 0.016, 7.107], [2.523, 7.535, 7.138], [2.522, 2.516, 7.137], [2.52, 5.052, 7.141], [0.005, 6.294, 7.945], [5.03, 1.321, 8.005], [5.024, 3.715, 8.003], [2.524, 1.201, 8.019], [2.514, 3.832, 8.022], [2.529, 6.295, 8.091], [1.26, 1.253, 8.876], [1.243, 3.782, 8.898], [1.194, 6.287, 8.924], [3.763, 3.771, 8.939], [3.866, 6.304, 8.917], [3.772, 1.273, 8.959], [1.567, 2.516, 9.68], [4.201, 5.031, 9.7], [0.859, -0.002, 9.722], [4.24, 0.03, 9.745], [0.824, 5.02, 9.77], [3.266, 2.522, 9.837], [0.851, 2.456, 10.836], [3.742, 4.975, 10.97], [1.33, 7.481, 11.014], [3.877, 0.072, 11.049], [1.158, 4.96, 11.16], [3.394, 2.527, 11.294], [4.927, 3.731, 12.118], [1.673, 1.367, 12.226], [3.431, 6.298, 12.286], [0.822, 6.324, 12.762], [4.092, 1.165, 12.836], [2.428, 3.816, 13.01], [0.703, 2.457, 13.772], [2.42, 7.513, 13.793], [4.125, 4.985, 13.818], [0.81, 0.663, 14.092], [4.161, 3.171, 14.109], [2.488, 5.689, 14.134], [0.83, 4.38, 14.937], [2.482, 1.884, 14.933], [4.181, 6.908, 14.957], [1.57, 6.896, 15.755], [3.257, 4.383, 15.772], [-0.104, 1.867, 15.758], [-0.101, 5.593, 16.602], [1.57, 3.071, 16.6], [3.25, 0.556, 16.594], [-0.018, 3.79, 16.947], [1.657, 1.27, 16.943], [3.339, 6.309, 16.945], [3.335, 2.479, 17.77], [-0.02, 7.512, 17.775], [1.662, 4.995, 17.775], [2.414, 7.515, 18.599], [4.095, 4.996, 18.602], [0.732, 2.48, 18.6], [0.738, 6.202, 19.428], [2.412, 3.684, 19.428], [4.087, 1.166, 19.426], [0.825, 4.403, 19.777], [2.496, 1.883, 19.771], [4.177, 6.916, 19.775], [4.172, 3.096, 20.606], [0.819, 0.575, 20.613], [2.504, 5.606, 20.614]]}}], "notes_on_the_results": {"notes": ["the search could add or remove atoms at the chemical potentials given, as if from a reservoir, and the interface energy includes what that gained; had the two crystals been their only source, with pure elements left over, the same cells would give −1.27 J/m², or less if those elements reacted in turn"]}, "run_times": ["structure search with the learned potential PET-MAD, 2 runs (198 to 240 atoms): 1,061 to 1,187 s each on 16 vCPUs (Intel Xeon).", "r²SCAN relaxation in our DFT code (198 atoms): 782 s on 16 vCPUs (AMD EPYC).", "r²SCAN single point in our DFT code (198 atoms): 1,001 s on 16 vCPUs (AMD EPYC)."]}